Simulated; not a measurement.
{"formula": "KAg2NpCl8", "space_group": "P-1", "property": "Mössbauer parameters", "of": {"nucleus": "237Np"}, "method": {"name": "r²SCAN", "program": "dft", "known_error": "In our tests its isomer shifts missed 6 measured ones by 6 mm/s on average, of a range of 92."}, "notes": ["The parameters are for atoms at rest. They are calculated with harder PAW data than usual. Velocities are for the γ ray of 59.54 keV. They are calculated without the U, on the structure and in the magnetic order that r²SCAN+U gave. The coupling is eQVzz, for the ground level's tabulated quadrupole moment Q of +3886 mb (Stone, IAEA, INDC(NDS)-0833, 2021).", "The isomer shift is against NpAl₂, from the density at the nucleus by a straight line that is fitted to the measured shifts of 6 sites. So few sites, of which only one is in a metal, make the known error itself unsure. The one of Np(VI) was missed by 16 mm/s when it was left out of the fit. We haven't compared this nucleus's calculated couplings with measured ones.", "Spin–orbit coupling is left out, which can move the gradients at and beside Np. In our tests it moved some heavy elements' by next to nothing, and Bi's in Bi₂Se₃ by over half.", "The gradients are those of the magnetic state, whose order, uneven filling of the orbitals or slight distortion can give a site a gradient or an asymmetry that the structure's symmetry forbids.", "The remaining notes are on the crystal's structure and ground state.", "The ground state's moments on neptunium are the spins alone, without the orbital moments that spin–orbit coupling brings. The real moments on neptunium, and their order, may be quite different, or they may vanish.", "r²SCAN+U can choose the wrong magnetic order, or give one to a crystal that really has none."], "caution": "The crystal's structure or ground state is in some doubt; see the notes after the results.", "structure": {"cell": {"a": 6.481, "b": 6.773, "c": 10.567, "alpha": 127.98, "beta": 85.93, "gamma": 102.43}, "sites": [["K", "1a", 0, 0, 0], ["Ag", "2i", 0.4452, 0.2913, 0.802], ["Np", "1b", 0, 0, 0.5], ["Cl", "2i", 0.1019, 0.615, 0.2243], ["Cl", "2i", 0.1266, 0.8539, 0.6549], ["Cl", "2i", 0.3832, 0.2791, 0.5596], ["Cl", "2i", 0.5082, 0.2218, -0.0022]], "relaxed_in": "r²SCAN+U (U = 1 eV on Np)", "starting_structure": "a calculated one from the Alexandria database"}, "values": {"sites": {"Np": {"isomer_shift_mm_per_s": -5, "quadrupole_coupling_mm_per_s": null}}}, "ground_state": {"method": "r²SCAN+U", "program": "dft", "energy_above_hull_meV_per_atom": 38, "magnetic_order": "antiferromagnetic"}, "notes_on_the_results": {"notes": ["At Np the calculation gives a quadrupole coupling eQVzz of −10.47 mm/s, from Vzz = −5.35 at 48° to its shortest bond (to Cl) and η = 0.55, with Vzz in 10²¹ V/m².", "No quadrupole coupling is given as a value, since the f shell may be partly filled, and this calculation can't be relied on for which of its orbitals are filled.", "No hyperfine field is given, since at Np it usually comes mostly from the 5f electrons' orbital moment, which needs spin–orbit coupling.", "The remaining notes are on the crystal's structure and ground state.", "The crystal's relaxation moved far from the starting structure.", "The electrons with a U may settle in several states, and this is the lowest that a search found in this cell."]}, "run_times": {"this_property": ["r²SCAN single point, 2 runs (24 atoms, spin-polarised): 87 s (16 k-points) and 3.2 min (60 k-points) on 16 vCPUs (Intel Xeon).", "r²SCAN single point with electric field gradients (24 atoms, 60 k-points, spin-polarised, 800 eV cutoff): 11 min on 16 vCPUs (Intel Xeon).", "Together these used 4.2 vCPU-hours."]}}